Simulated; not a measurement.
{"formula": "Si3N4", "space_group": "P31c", "property": "phonon spectrum", "method": {"name": "harmonic phonons by finite displacements in r²SCAN", "program": "The DFT code for the forces and phonopy 4.13 for the interpolation, with our own scripts for the force constants and sums", "known_error": "In our tests of r²SCAN on insulators without moments, the highest optical frequency at Γ, without any longitudinal shift, was typically 1.3% from the measured one (91 crystals) and the entropy at 298 K 1.2% (62), with nine in ten within about 6 and 4%, but one soft polar mode was 30% too low."}, "notes": ["The force constants are from frozen waves at 4 distinct wavevectors, on a superlattice that is at least 11 Å across.", "The LO–TO splitting is from Born charges and ε∞ found by perturbation theory with r²SCAN.", "The optical frequencies at Γ are without the shift of the longitudinal modes.", "The sums over the modes are given whether or not the crystal survives to each temperature, and leave out anharmonicity and thermal expansion.", "An instability between the calculated wavevectors could be missed, as could a weak one to a uniform strain.", "The Debye temperature is that of a Debye spectrum with the same mean frequency, and can lie far from the usual one, which rests on the sound waves.", "The dispersion's lines are in the reciprocal axes of the conventional cell, and run from Γ up to the wave that doubles the primitive cell. A point with * is interpolated, which is least sure for the lowest branches, and can make a real mode imaginary. At ζ = 0 the longitudinal modes have their shift for that direction.", "The remaining notes are on the crystal's structure and ground state.", "The gap in r²SCAN is typically 20 to 30% too narrow, by our tests."], "structure": {"cell": {"a": 7.752, "c": 5.619}, "sites": [["Si", "6c", 0.082, 0.5125, 0], ["Si", "6c", 0.0863, 0.8328, 0.2922], ["N", "2a", 0, 0, 0.2928], ["N", "2b", "1/3", "2/3", 0.9445], ["N", "6c", 0.0034, 0.6852, 0.0386], ["N", "6c", 0.0455, 0.3902, 0.2727]], "relaxed_in": "r²SCAN", "starting_structure": "a calculated one from the Materials Project"}, "values": {"has_imaginary_modes": false, "highest_frequency_cm-1": 1126, "optical_frequencies_at_gamma_cm-1": [203, 203, 234, 234, 235, 262, 272, 284, 284, 303, 305, 308, 308, 351, 351, 358, 358, 371, 375, 375, 379, 405, 405, 410, 431, 431, 441, 456, 463, 463, 491, 491, 509, 518, 543, 565, 572, 572, 602, 602, 625, 671, 680, 680, 688, 695, 695, 701, 719, 848, 848, 851, 866, 866, 872, 872, 887, 887, 894, 896, 906, 906, 911, 917, 917, 923, 923, 929, 929, 945, 954, 954, 979, 979, 989, 1024, 1026, 1031, 1031, 1037, 1037], "highest_longitudinal_frequency_at_gamma_cm-1": 1126, "frequencies_at_zone_boundary_cm-1": {"M": [135, 146, 153, 168, 191, 234, 239, 257, 267, 274, 281, 289, 298, 298, 302, 319, 326, 333, 336, 343, 353, 374, 382, 387, 397, 403, 412, 425, 435, 439, 457, 463, 464, 476, 480, 504, 523, 526, 536, 596, 608, 616, 639, 646, 652, 666, 673, 688, 694, 695, 716, 721, 850, 853, 860, 869, 873, 875, 875, 883, 888, 892, 895, 904, 910, 914, 922, 923, 923, 931, 939, 945, 947, 956, 970, 974, 981, 999, 1005, 1015, 1039, 1061, 1094, 1104], "A": [184, 184, 184, 184, 240, 240, 251, 251, 251, 251, 289, 289, 338, 338, 341, 341, 341, 341, 377, 377, 404, 404, 404, 404, 419, 419, 426, 426, 426, 426, 468, 468, 468, 468, 490, 490, 521, 521, 586, 586, 586, 586, 599, 599, 636, 636, 636, 636, 637, 637, 721, 721, 863, 863, 863, 863, 875, 875, 878, 878, 878, 878, 914, 914, 914, 914, 938, 938, 938, 938, 957, 957, 979, 979, 979, 979, 980, 980, 1032, 1032, 1032, 1032, 1089, 1089], "L": [196, 196, 205, 205, 249, 249, 259, 259, 291, 291, 308, 308, 320, 320, 333, 333, 341, 341, 371, 371, 385, 385, 400, 400, 413, 413, 428, 428, 440, 440, 449, 449, 457, 457, 484, 484, 512, 512, 540, 540, 574, 574, 611, 611, 638, 638, 673, 673, 684, 684, 701, 701, 860, 860, 871, 871, 873, 873, 876, 876, 887, 887, 908, 908, 914, 914, 930, 930, 944, 944, 953, 953, 956, 956, 968, 968, 991, 991, 1037, 1037, 1064, 1064, 1075, 1075]}, "dispersion_cm-1": {"(ζ, 0, 0)": {"ζ = 0": [0, 0, 0, 203, 203, 234, 235, 235, 262, 272, 284, 285, 303, 305, 308, 309, 351, 351, 358, 360, 371, 375, 379, 381, 405, 406, 410, 431, 431, 441, 456, 463, 466, 491, 509, 510, 518, 543, 565, 571, 572, 602, 604, 625, 671, 680, 681, 688, 695, 695, 701, 719, 848, 851, 860, 866, 872, 872, 880, 887, 894, 896, 902, 906, 911, 914, 917, 918, 923, 925, 929, 945, 953, 954, 979, 979, 989, 1024, 1026, 1030, 1031, 1037, 1037, 1126], "ζ = 1/4*": [76, 84, 141, 189, 197, 214, 245, 254, 256, 264, 282, 285, 294, 302, 306, 318, 340, 346, 349, 355, 356, 375, 384, 388, 400, 409, 412, 426, 432, 447, 449, 464, 471, 486, 497, 503, 526, 529, 533, 574, 592, 612, 629, 641, 664, 674, 676, 689, 696, 701, 702, 718, 849, 852, 859, 867, 872, 873, 879, 883, 892, 895, 899, 905, 909, 913, 919, 921, 922, 928, 935, 945, 951, 956, 973, 978, 985, 1001, 1014, 1020, 1037, 1053, 1069, 1119], "ζ = 1/2": [135, 146, 153, 168, 191, 234, 239, 257, 267, 274, 281, 289, 298, 298, 302, 319, 326, 333, 336, 343, 353, 374, 382, 387, 397, 403, 412, 425, 435, 439, 457, 463, 464, 476, 480, 504, 523, 526, 536, 596, 608, 616, 639, 646, 652, 666, 673, 688, 694, 695, 716, 721, 850, 853, 860, 869, 873, 875, 875, 883, 888, 892, 895, 904, 910, 914, 922, 923, 923, 931, 939, 945, 947, 956, 970, 974, 981, 999, 1005, 1015, 1039, 1061, 1094, 1104]}, "(ζ, ζ, 0)": {"ζ = 0": [0, 0, 0, 203, 203, 234, 235, 235, 262, 272, 284, 285, 303, 305, 308, 309, 351, 351, 358, 360, 371, 375, 379, 381, 405, 406, 410, 431, 431, 441, 456, 463, 466, 491, 509, 510, 518, 543, 565, 571, 572, 602, 604, 625, 671, 680, 681, 688, 695, 695, 701, 719, 848, 851, 860, 866, 872, 872, 880, 887, 894, 896, 902, 906, 911, 914, 917, 918, 923, 925, 929, 945, 953, 954, 979, 979, 989, 1024, 1026, 1030, 1031, 1037, 1037, 1126], "ζ = 1/3*": [159, 164, 164, 180, 192, 192, 244, 244, 253, 286, 286, 306, 308, 309, 309, 323, 323, 324, 332, 332, 348, 359, 359, 387, 416, 416, 417, 424, 430, 430, 438, 466, 466, 482, 482, 498, 534, 539, 539, 568, 604, 635, 635, 652, 652, 670, 673, 673, 703, 703, 713, 717, 853, 853, 859, 871, 874, 874, 883, 883, 883, 892, 892, 900, 914, 914, 922, 922, 922, 936, 936, 942, 953, 957, 957, 978, 978, 1010, 1010, 1014, 1017, 1086, 1086, 1096], "ζ = 1/2": [135, 146, 153, 168, 191, 234, 239, 257, 267, 274, 281, 289, 298, 298, 302, 319, 326, 333, 336, 343, 353, 374, 382, 387, 397, 403, 412, 425, 435, 439, 457, 463, 464, 476, 480, 504, 523, 526, 536, 596, 608, 616, 639, 646, 652, 666, 673, 688, 694, 695, 716, 721, 850, 853, 860, 869, 873, 875, 875, 883, 888, 892, 895, 904, 910, 914, 922, 923, 923, 931, 939, 945, 947, 956, 970, 974, 981, 999, 1005, 1015, 1039, 1061, 1094, 1104]}, "(0, 0, ζ)": {"ζ = 0": [0, 0, 0, 203, 203, 234, 234, 235, 262, 272, 284, 284, 305, 307, 308, 308, 351, 351, 358, 358, 371, 375, 375, 379, 405, 405, 425, 431, 431, 441, 456, 463, 463, 491, 491, 518, 518, 543, 565, 571, 571, 602, 602, 625, 672, 680, 680, 692, 695, 695, 701, 719, 848, 848, 866, 866, 867, 872, 872, 887, 887, 896, 906, 906, 911, 917, 917, 923, 923, 929, 929, 944, 954, 954, 979, 979, 989, 1023, 1026, 1031, 1031, 1037, 1037, 1126], "ζ = 1/4*": [95, 95, 173, 224, 224, 235, 244, 244, 263, 286, 289, 289, 301, 301, 304, 336, 336, 337, 372, 377, 377, 384, 384, 385, 418, 418, 429, 442, 442, 444, 452, 459, 459, 486, 486, 495, 512, 559, 568, 572, 572, 595, 595, 604, 655, 655, 662, 673, 674, 674, 701, 726, 854, 854, 868, 868, 869, 872, 872, 883, 883, 883, 908, 908, 919, 919, 928, 928, 935, 940, 940, 949, 957, 957, 980, 987, 987, 1009, 1028, 1028, 1035, 1035, 1050, 1117], "ζ = 1/2": [184, 184, 184, 184, 240, 240, 251, 251, 251, 251, 289, 289, 338, 338, 341, 341, 341, 341, 377, 377, 404, 404, 404, 404, 419, 419, 426, 426, 426, 426, 468, 468, 468, 468, 490, 490, 521, 521, 586, 586, 586, 586, 599, 599, 636, 636, 636, 636, 637, 637, 721, 721, 863, 863, 863, 863, 875, 875, 878, 878, 878, 878, 914, 914, 914, 914, 938, 938, 938, 938, 957, 957, 979, 979, 979, 979, 980, 980, 1032, 1032, 1032, 1032, 1089, 1089]}}, "density_of_states": {"bin_width_cm-1": 100, "percent_of_modes": [0, 3, 11, 14, 14, 7, 10, 2, 12, 18, 7, 1]}, "mean_frequency_cm-1": 625, "mean_frequency_by_element_cm-1": {"Si": 539, "N": 690}, "debye_temperature_of_the_mean_frequency_K": 1199, "widest_gap_cm-1": 121, "branch_groups": [{"branches": 52, "range_cm-1": [0, 727], "kinetic_energy_percent": {"Si": 57, "N": 43}}, {"branches": 32, "range_cm-1": [848, 1126], "kinetic_energy_percent": {"N": 80, "Si": 20}}], "zero_point_energy_meV_per_atom": 116.2, "vibrational_free_energy_meV_per_atom": {"50 K": 116, "100 K": 116, "200 K": 113, "298 K": 107, "600 K": 60, "1000 K": -49}, "vibrational_entropy_J_per_K_mol_atoms": {"50 K": 0.1, "100 K": 0.9, "200 K": 4.4, "298 K": 8.6, "600 K": 20.5, "1000 K": 31.7}, "isochoric_heat_capacity_J_per_K_mol_atoms": {"50 K": 0.4, "100 K": 2.5, "200 K": 8.2, "298 K": 13.0, "600 K": 20.3, "1000 K": 23.1}, "isochoric_specific_heat_at_298_K_J_per_g_K": 0.648, "mean_on_site_force_constant_N_per_m": {"Si": 579, "N": 462}, "rms_displacement_along_one_axis_at_298_K_Å": {"Si": 0.05, "N": 0.06}, "rms_displacement_along_one_axis_at_0_K_Å": {"Si": 0.038, "N": 0.048}, "rms_displacement_by_axis_at_298_K_Å": {"Si": {"c": 0.049, "perpendicular to c": 0.05}, "N": {"c": 0.059, "perpendicular to c": 0.06}}}, "measured": ["Measured on Si3N4 (phase not stated): Debye temperature 1150 K.", "Measured on Si3N4 (amorphous): Debye temperature 985 K.", "Measured: heat capacity 98 J/(mol K) (α).", "Measured: heat capacity 98 J/(mol K), or 14 J/(K·mol of atoms) (α).", "Measured: heat capacity 99.5 J/(mol K), or 14.2 J/(K·mol of atoms) (α, 298 K).", "Measured: highest zone-centre phonon 1034 cm⁻¹ (powder, Raman spectroscopy at room temperature).", "Measured on Si3N4 (phase not stated): standard entropy 64.2 J/(mol K), or 9.171 J/(K·mol of atoms) (298.15 K).", "Measured on Si3N4 (phase not stated): standard entropy 64.2 J/(mol K) (298.15 K)."], "ground_state": {"method": "r²SCAN", "program": "dft", "energy_above_hull_meV_per_atom": 0, "magnetic_order": "none"}, "notes_on_the_results": {"notes": ["The zone's boundary is listed only where a wave doubles the cell. The softest mode there has 60% of its kinetic energy on Si and 40% on N. N moves furthest."]}, "run_times": {"this_property": ["r²SCAN single point (28 atoms, 48 k-points): 17 s on 4 vCPUs (AMD EPYC).", "r²SCAN single point, 126 runs: from 7 s (28 atoms, 48 k-points) to 40 s (56 atoms, 24 k-points) on 16 vCPUs, summing to 38 min.", "r²SCAN DFPT permittivity and Born charges with their ground state (28 atoms, 36 k-points, 4×4×4 k-mesh for the field's response in a reduced basis): 3.3 min on 16 vCPUs (Intel Xeon).", "phonopy, phonon spectrum and thermal properties from given force constants (28 atoms): 28 s on 4 vCPUs (Intel Xeon).", "phonopy, phonon density of states from given force constants (28 atoms): 8 s on 4 vCPUs (Intel Xeon).", "phonopy, phonon dispersion from given force constants (28 atoms): 2 s on 4 vCPUs (Intel Xeon).", "Together these used 11 vCPU-hours."]}}